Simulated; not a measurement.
{"formula": "Sc6CS3", "space_group": "P2_1/c", "property": "electric field gradients and quadrupole couplings", "method": {"name": "r²SCAN", "program": "dft", "known_error": "In our tests on 74 crystals, 83 quadrupole couplings of various elements lay typically 10% from the measured ones, and within 25% four times in five, though small ones can be far off."}, "notes": ["The gradients are for atoms at rest. Vzz is the tensor's principal value of largest size. A coupling is the size of eQVzz/h, for the isotope's tabulated quadrupole moment Q (Stone, IAEA, INDC(NDS)-0833, 2021). A site's number counts its element's sites in the structure's order."], "caution": "Some of these results are doubtful; see the notes after them.", "values": {"sites": {"Sc1": {"Vzz_1e21_V_per_m2": -5.72, "asymmetry": 0.85, "Vzz_axis": "towards a neighbouring C", "isotope": "45Sc", "quadrupole_coupling_size_MHz": 30.4, "highest_NQR_line_MHz": 6.01}, "Sc2": {"Vzz_1e21_V_per_m2": -4.44, "asymmetry": 0.8, "Vzz_axis": "towards a neighbouring C", "isotope": "45Sc", "quadrupole_coupling_size_MHz": 23.6, "highest_NQR_line_MHz": 4.71}, "Sc3": {"Vzz_1e21_V_per_m2": -3.44, "asymmetry": 0.75, "Vzz_axis": "towards a neighbouring C", "isotope": "45Sc", "quadrupole_coupling_size_MHz": 18.3, "highest_NQR_line_MHz": 3.68}, "C": {"Vzz_1e21_V_per_m2": 0.81, "asymmetry": 0.37}, "S1": {"Vzz_1e21_V_per_m2": 1.01, "asymmetry": 0.89, "isotope": "33S", "quadrupole_coupling_size_MHz": 1.69, "highest_NQR_line_MHz": 0.952}, "S2": {"Vzz_1e21_V_per_m2": 2.18, "asymmetry": 0.72, "isotope": "33S", "quadrupole_coupling_size_MHz": 3.66, "highest_NQR_line_MHz": 1.98}}}, "structure": {"cell": {"a": 5.895, "b": 6.672, "c": 10.396, "beta": 119.77}, "sites": [["Sc", "4e", 0.0936, 0.2055, 0.4367], ["Sc", "4e", 0.2455, 0.6668, 0.4205], ["Sc", "4e", 0.3869, 0.026, 0.2271], ["C", "2a", 0, 0, 0], ["S", "2d", 0.5, 0, 0.5], ["S", "4e", 0.1654, 0.1206, 0.7186]], "relaxed_in": "r²SCAN", "starting_structure": "a calculated one from the Alexandria database"}, "ground_state": {"method": "r²SCAN", "program": "dft", "energy_above_hull_meV_per_atom": 123, "magnetic_order": "none"}, "notes_on_the_results": {"notes": ["At C, S1 and S2, a coarser mesh of k-points may change the gradient by up to a quarter, or by 0.04 × 10²¹ V/m² where it is small.", "Where the asymmetry is near 1, Vzz's sign and axis say little."]}, "run_times": {"this_property": ["r²SCAN single point with electric field gradients, 2 runs (20 atoms): 19 s (240 k-points) and 38 s (560 k-points) on 16 vCPUs (Intel Xeon)."]}}